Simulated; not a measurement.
{"formula": "Cs2PuF6", "space_group": "P-3m1", "property": "magnetic ground state among collinear orders", "method": {"name": "r²SCAN+U (U = 1 eV on Pu)", "program": "dft", "known_error": "Our tests don't give its error for the magnetic order of a compound of Np or Pu, and it can choose the wrong order, or give one to a crystal that really has none."}, "notes": ["The moments are spins alone, and a site's is that within a sphere whose radius is about 0.4 of its atom's shortest bond.", "The values with spin–orbit coupling rest on a further run, with no atom moved and the spins started along c. All the others leave it out. A small change in an actinide's spin doesn't show that the coupling matters little.", "The moments on plutonium are the spins alone, without the orbital moment, which opposes the spin and is usually as large or larger. The real moments on plutonium, and their order, may be quite different, or they may vanish.", "With spin–orbit coupling a gap in r²SCAN+U is usually too narrow, so it needn't be nearer the real one than the gap without."], "caution": "Some of these results are doubtful; see the notes after them.", "structure": {"cell": {"a": 6.622, "c": 4.917}, "sites": [["Cs", "2d", "1/3", "2/3", 0.2955], ["Pu", "1a", 0, 0, 0], ["F", "6i", 0.1602, 0.8398, 0.7685]], "relaxed_in": "r²SCAN+U (U = 1 eV on Pu)", "starting_structure": "a calculated one, made by putting other elements into a structure from the Materials Project or the Crystallography Open Database and relaxing it with the learned potential PET-OMat"}, "values": {"magnetic_order": "ferromagnetic", "kind_of_order_is_decided_in_this_method": false, "net_moment_μB_per_formula_unit": 4.0, "magnetisation_T": 0.25, "site_moments_μB": {"Pu": 3.51}, "with_spin_orbit": {"sizes_of_spin_moments_μB": {"Pu": 3.36}, "net_spin_moment_μB_per_formula_unit": 3.86}, "without_it_on_the_same_k_points": {"sizes_of_spin_moments_μB": {"Pu": 3.51}, "net_spin_moment_μB_per_formula_unit": 4.0}}, "ground_state": {"method": "r²SCAN+U", "program": "dft", "energy_above_hull_meV_per_atom": 0}, "notes_on_the_results": {"notes": ["The lowest orders that were compared lie within 1 meV per magnetic atom of each other, so in this method the crystal would order only below about 10 K, if at all, unless other pairs of spins couple more strongly.", "The magnetic order is undecided, since the lowest states are too close to rank with confidence. One of them has opposed spins and no net moment, and the values are for another.", "This is the lowest state found from six collinear starts. With the full k-points, and relaxed only where that promised a gain, the best other state, in which the share of Pu–Pu pairs that are opposed is none at 4.92 Å, none at 6.59 Å and all at 6.64 Å, lies within 0.1 meV per Pu of it.", "An order of the f orbitals strains the crystal by up to 0.5% and shifts atoms by up to 0.04 Å, which is averaged out in the structure that is given.", "The electrons with a U may settle in several states, and this is the lowest that a search found in this cell. The orbitals with a U have less symmetry than the starting structure, and the atoms were free to follow. A run that starts from free atoms' orbitals, with high parallel spins, ends instead in another insulating state. That lies 13 meV per atom above the lowest state that a search of the orbitals finds, with both on a starting guess that a learned potential had relaxed and DFT hadn't."]}}